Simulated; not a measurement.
{"formula": "ZnRh2Te4", "space_group": "Fd-3m", "property": "spin–orbit splittings at the band edges", "method": {"name": "r²SCAN with spin–orbit coupling", "program": "dft", "known_error": "In our tests on 11 semiconductors with no atom heavier than tellurium, r²SCAN's split-off energies were typically 5% under the measured ones (in Carrier and Wei, arXiv:cond-mat/0403409), while its gaps are usually too narrow, and its spin splittings have had only one test against measurement (Sakano et al., arXiv:1205.3005)."}, "notes": ["The bands, and so the gap, were made self-consistent with spin–orbit coupling, with no atom moved.", "The remaining notes are on the crystal's structure and ground state.", "With spin–orbit coupling a gap in r²SCAN+rVV10 is usually too narrow, so it needn't be nearer the real one than the gap without."], "caution": "The crystal's structure or ground state is in some doubt; see the notes after the results.", "values": {"r²SCAN_gap_without_the_coupling_eV": 0.14, "r²SCAN_gap_with_the_coupling_eV": 0.0}, "structure": {"origin_choice": 2, "cell": {"a": 11.166}, "sites": [["Zn", "8a", 0.125, 0.125, 0.125], ["Rh", "16d", 0.5, 0.5, 0.5], ["Te", "32e", 0.263, 0.263, 0.263]], "relaxed_in": "r²SCAN+rVV10", "starting_structure": "a calculated one from the Open Quantum Materials Database"}, "ground_state": {"method": "r²SCAN+rVV10", "program": "dft", "energy_above_hull_meV_per_atom": 52, "magnetic_order": "none"}, "notes_on_the_results": {"notes": ["With the coupling any gap is under 0.05 eV in this functional, so there are no band edges to tell of.", "HSE06 with the coupling keeps a gap, of 0.07 eV.", "The remaining notes are on the crystal's structure and ground state.", "In r²SCAN+rVV10, a gap as narrow as this crystal's is often half the real one, or less.", "Spin–orbit coupling takes the ground state's density of states at the Fermi level from 0.00 to 0.22 per eV per atom."]}, "run_times": {"this_property": ["r²SCAN single point, 2 runs (14 atoms): 7 s (3×3×3 k-mesh) and 10 s (5×5×5 k-mesh) on 4 vCPUs (AMD EPYC).", "r²SCAN single point with band energies, 2 runs (14 atoms, 4×4×4 k-mesh): 18 s (bands at 19 k-points) and 22 s (bands at 33 k-points) on 4 vCPUs (AMD EPYC).", "r²SCAN+SOC single point with band energies (14 atoms, 4×4×4 k-mesh, with a search for the band edges over many further k-points): 14 s on 16 vCPUs (AMD EPYC).", "Together these used 7.5 vCPU-minutes."]}}